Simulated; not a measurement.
{"formula": "BiSeI", "space_group": "Pnma", "property": "electronic permittivity and Born charges", "method": {"name": "HSE06 perturbation theory, with the ions held, on the structure from r²SCAN+rVV10", "program": "dft", "known_error": "In our tests of HSE06 on 19 crystals without moments, the electronic permittivity was typically 2% from the measured one, and at worst 35% too low."}, "notes": ["The indices and the reflectance, at normal incidence, hold well below the gap and above the vibrations, and the polarisability is by Clausius and Mossotti's relation. A single permittivity is a mean over directions, and the single index and the reflectance follow from the mean electronic permittivity. The principal indices are listed lowest first, and the birefringence is their spread.", "Tensors have x along a and y in the plane of a and b, and a Born tensor is that of the atom at its site's listed position, with a row for each direction of the field.", "The structure's stability wasn't tested in HSE06.", "The values leave out spin–orbit coupling.", "The remaining notes are on the crystal's structure and ground state.", "Without spin–orbit coupling, the gap in r²SCAN+rVV10 of a compound of Pb, Bi or Po can be far wider than the real one, as it is in PbTe and Bi₂Te₃.", "With spin–orbit coupling a gap in r²SCAN+rVV10 is usually too narrow, so it needn't be nearer the real one than the gap without."], "structure": {"cell": {"a": 8.795, "b": 4.226, "c": 10.663}, "sites": [["Bi", "4c", 0.1256, 0.25, 0.1285], ["Se", "4c", 0.3313, 0.25, 0.4511], ["I", "4c", 0.0152, 0.25, 0.6735]], "relaxed_in": "r²SCAN+rVV10", "starting_structure": "a measured one from the Crystallography Open Database"}, "values": {"electronic_permittivity": 8.97, "refractive_index": 3.0, "principal_refractive_indices": [2.684, 2.943, 3.323], "birefringence": 0.639, "reflectance_below_the_gap": 0.249, "electronic_polarisability_Å3_per_formula_unit": 17.2, "electronic_permittivity_tensor": [[7.2, 0, 0], [0, 11.0, 0], [0, 0, 8.66]], "born_charges_e": [{"site": "Bi", "mean": 4.26, "tensor": [[2.57, 0, 0.05], [0, 6.31, 0], [0.96, 0, 3.89]]}, {"site": "Se", "mean": -1.99, "tensor": [[-1.0, 0, -0.07], [0, -3.24, 0], [0.73, 0, -1.72]]}, {"site": "I", "mean": -2.27, "tensor": [[-1.57, 0, 0.7], [0, -3.07, 0], [1.11, 0, -2.17]]}]}, "ground_state": {"method": "r²SCAN+rVV10", "program": "dft", "energy_above_hull_meV_per_atom": 0, "magnetic_order": "none"}, "run_times": {"this_property": ["HSE06 single point (12 atoms, 12 k-points): 19 s on 16 vCPUs (AMD EPYC).", "HSE06 DFPT permittivity and Born charges with their ground state (12 atoms, 12 k-points, further k-points of its own for the field's response): 8.6 min on 16 vCPUs (AMD EPYC).", "Together these used 2.4 vCPU-hours."]}}